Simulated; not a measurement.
{"formula": "K3PmAc2S6", "space_group": "C2/m", "property": "relaxed structure and formation energy", "method": {"name": "r²SCAN+rVV10", "program": "our DFT code", "known_error": "On compounds with a large volume per atom in our tests, it missed measured formation enthalpies by 0.06 eV per atom and volumes by 1.7% on average."}, "notes": ["A learned potential took the relaxation's first steps, and DFT finished it. No distortion of lower symmetry was looked for, except any that an order of spins or orbitals brings, so the crystal may be unstable against one.", "The values with spin–orbit coupling rest on a further run, with no atom moved. All the others leave it out. In our tests on six compounds, our DFT code and VASP differed by 0.01 eV per atom on average in the coupling's effect on the formation energy.", "The hull is built from a list of measured and predicted phases of these elements, in the same method. Most of those were relaxed by a learned potential and then loosely by DFT, which in a few left the potential's cell as it was.", "The density takes Pm's mass number as 145.", "A label such as K1 counts that element's sites, in the structure's order.", "The formation energy is relative to bcc K, double hcp Pm, fcc Ac and orthorhombic S₈.", "Our list of phases has no other structure of this formula, so none was compared.", "Pm is calculated as trivalent, with its 4f electrons held in the core, so their moment and levels are left out. Its PAW file is pslibrary's, regenerated with an added f projector that was set by agreement with VASP.", "Holding 4f in the core leaves false steps in formation energy from one lanthanide to the next. The energy above the hull mostly cancels these steps. A frozen 4f shell overstates the lanthanides' contraction. In our r²SCAN tests against measured cells, insulators' volumes were typically 2% too large with Pr or Nd and 1 to 2% too small with Dy to Tm, against 0.5% too large with Y, La or Lu.", "Promethium and actinium have no stable isotopes, so this crystal is radioactive.", "The gap in r²SCAN+rVV10 is usually too narrow, but the 4f levels that are left out, above all Pr's and Tb's, can really lie inside a wide gap, and make the real one narrower still.", "Its values with spin–orbit coupling are our DFT code's without it, plus the changes that VASP finds in r²SCAN, since our DFT code can't add it with our PAW files that hold 4f electrons in the core."], "structure": {"cell": {"a": 19.186, "b": 4.317, "c": 8.844, "beta": 105.03}, "sites": [["K", "2a", 0, 0, 0], ["K", "4i", 0.3337, 0, 0.6667], ["Pm", "2c", 0, 0, 0.5], ["Ac", "4i", 0.3355, 0, 0.1714], ["S", "4i", 0.1539, 0, 0.5921], ["S", "4i", 0.1732, 0, 0.0668], ["S", "4i", 0.4955, 0, 0.2816]], "relaxed_in": "r²SCAN+rVV10", "before_relaxation": {"source": "a calculated one from the Alexandria database", "space_group": "C2/m", "cell": {"a": 19.424, "b": 4.345, "c": 8.957, "beta": 105.59}, "sites": [["K", "2a", 0, 0, 0], ["K", "4i", 0.3344, 0, 0.6667], ["Pm", "2c", 0, 0, 0.5], ["Ac", "4i", 0.3352, 0, 0.1711], ["S", "4i", 0.1528, 0, 0.5946], ["S", "4i", 0.174, 0, 0.0642], ["S", "4i", 0.4944, 0, 0.2838]]}}, "values": {"formation_energy_eV_per_atom": -2.173, "energy_above_hull_meV_per_atom": 10, "band_gap_eV": 2.93, "gap_is_direct": false, "least_direct_gap_eV": 3.02, "density_g_per_cm3": 4.27, "volume_Å3_per_atom": 29.48, "magnetic_order_without_4f_moments": "none", "formation_energy_with_spin_orbit_eV_per_atom": -2.161, "band_gap_with_spin_orbit_eV": 2.87, "least_direct_gap_with_spin_orbit_eV": 2.98, "dimensions_of_bonding": 3, "is_polar": false, "nearest_neighbours_Å": {"Pm–S": 2.85, "Ac–S": 2.97, "K–S": 3.19}, "neighbours": {"K1": "6 S (2 at 3.22 and 4 at 3.31 Å) [KS₆ octahedron, angles 81 to 99°]", "K2": "6 S at 3.19 to 3.34 Å [KS₆ octahedron, angles 81 to 98°]", "Pm": "6 S (2 at 2.85 and 4 at 2.88 Å) [PmS₆ octahedron, angles 83 to 97°]", "Ac": "6 S at 2.97 to 3.01 Å [AcS₆ octahedron, angles 84 to 95°]", "S1": "1 Pm at 2.85 Å, 2 Ac at 2.98 Å and 3 K (2 at 3.20 and 1 at 3.34 Å)", "S2": "3 Ac (2 at 2.99 and 1 at 3.01 Å) and 3 K at 3.22 Å", "S3": "2 Pm at 2.88 Å, 1 Ac at 2.97 Å and 3 K (1 at 3.19 and 2 at 3.31 Å)"}, "lowest_mixture_of_other_formulas": [{"formula": "KAcS2", "space_group": "R-3m", "share_of_atoms": 0.667, "formation_energy_eV_per_atom": -2.193, "structure_is_by_analogy": true}, {"formula": "KPmS2", "space_group": "R-3m", "share_of_atoms": 0.333, "formation_energy_eV_per_atom": -2.164, "structure_is_by_analogy": true}], "energy_above_that_mixture_meV_per_atom": 10}, "notes_on_the_results": {"notes": ["Through its 6 S, Pm shares edges with 2 Pm and 4 Ac. Through its 6 S, Ac shares edges with 2 Pm and 4 Ac. That count leaves out K.", "No moments survive from a start with parallel spins.", "The band gap is indirect, from Γ to the zone-boundary point k = (1, 0, 0). The least direct gap lies at the zone-boundary point k = (1, 0, 0). Here k is in the reciprocal axes of the conventional cell.", "In VASP's r²SCAN, the gap with spin–orbit coupling is 2.93 eV, against 2.99 eV without it."]}, "run_times": {"relaxation_and_ground_state": ["The learned potential PET-OMat, first guess at the structure, which DFT may not use (12 atoms): 6 s on 4 vCPUs (AMD EPYC).", "Our DFT code, r²SCAN+rVV10 single point (12 atoms, 36 k-points, spin-polarised): 49 s on 4 vCPUs (AMD EPYC).", "Our DFT code, r²SCAN+rVV10 single point (12 atoms, 135 k-points): 16 s on 16 vCPUs (Intel Xeon).", "Our DFT code, r²SCAN+rVV10 relaxation (12 atoms, 36 k-points, 6 steps): 64 s on 16 vCPUs (Intel Xeon).", "Our DFT code, r²SCAN+rVV10 single point with band energies, 2 runs (12 atoms, 36 k-points): 11 s (bands at 25 k-points) and 20 s (bands at 65 k-points) on 16 vCPUs (Intel Xeon)."]}}